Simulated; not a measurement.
{"formula": "SrGd2Al2O7", "space_group": "I4/mmm", "property": "electronic permittivity and Born charges", "method": {"name": "HSE06 perturbation theory, with the ions held, on the structure from r²SCAN, in its magnetic order and averaged over that order's domains", "program": "dft", "known_error": "In our tests of HSE06 on 15 magnetic insulators, beside four in which it gave no value or didn't finish, the electronic permittivity was typically 6% from the measured one, and no crystal's mean error was much over 10%, except in two compounds of Eu, whose values were 20 and 51% too high."}, "notes": ["The indices and the reflectance, at normal incidence, hold well below the gap and above the vibrations, and the polarisability is by Clausius and Mossotti's relation. A single permittivity is a mean over directions, and the single index and the reflectance follow from the mean electronic permittivity. The principal indices are listed lowest first, and the birefringence is their spread.", "Tensors have x along a and y in the plane of a and b, and a Born tensor is that of the atom at its site's listed position, with a row for each direction of the field. An element's sites are numbered in the structure's order.", "The structure's stability wasn't tested in HSE06.", "The remaining notes are on the crystal's structure and ground state.", "The gap in r²SCAN is typically 20 to 30% too narrow, by our tests.", "r²SCAN can choose the wrong magnetic order, or give one to a crystal that really has none."], "caution": "Some of these results are doubtful; see the notes after them.", "values": {"electronic_permittivity": 3.82, "refractive_index": 1.95, "principal_refractive_indices": [1.952, 1.952, 1.957], "birefringence": 0.005, "reflectance_below_the_gap": 0.104, "electronic_polarisability_Å3_per_formula_unit": 15.7, "electronic_permittivity_tensor": [[3.81, 0, 0], [0, 3.81, 0], [0, 0, 3.83]], "born_charges_e": [{"site": "Sr", "mean": 2.76, "tensor": [[2.62, 0, 0], [0, 2.62, 0], [0, 0, 3.05]]}, {"site": "Gd", "mean": 3.69, "tensor": [[3.72, 0, 0], [0, 3.72, 0], [0, 0, 3.63]]}, {"site": "Al", "mean": 3.04, "tensor": [[2.94, 0, 0], [0, 2.94, 0], [0, 0, 3.23]]}, {"site": "O1", "mean": -2.33, "tensor": [[-1.99, 0, 0], [0, -1.99, 0], [0, 0, -3.0]]}, {"site": "O2", "mean": -2.38, "tensor": [[-2.28, 0, 0], [0, -2.28, 0], [0, 0, -2.59]]}, {"site": "O3", "mean": -2.28, "tensor": [[-2.41, 0, 0], [0, -2.29, 0], [0, 0, -2.15]]}]}, "structure": {"cell": {"a": 3.707, "c": 19.732}, "sites": [["Sr", "2a", 0, 0, 0], ["Gd", "4e", 0, 0, 0.1815], ["Al", "4e", 0, 0, 0.4053], ["O", "2b", 0, 0, 0.5], ["O", "4e", 0, 0, 0.2964], ["O", "8g", 0, 0.5, 0.104]], "relaxed_in": "r²SCAN", "starting_structure": "a calculated one from the Materials Project"}, "ground_state": {"method": "r²SCAN", "program": "dft", "energy_above_hull_meV_per_atom": 0, "magnetic_order": "antiferromagnetic"}, "notes_on_the_results": {"notes": ["Those differ slightly, which adds to the error of any difference between the runs, and can by itself fail a check.", "The field's k-mesh was a little too coarse. So HSE06's response is corrected by half of the change that PBEsol shows from that mesh to a converged one, since HSE06's electronic permittivity changed by about that share in our tests. Uncorrected, the mean electronic permittivity is 3.80."]}, "run_times": {"this_property": ["HSE06 single point (24 atoms, 15 k-points, spin-polarised): 19 s on 16 vCPUs (AMD EPYC).", "HSE06 DFPT permittivity and Born charges with their ground state (24 atoms, 15 k-points, spin-polarised): 10 min on 32 vCPUs (AMD EPYC).", "PBEsol single point (24 atoms, 36 k-points, spin-polarised): 15 s on 4 vCPUs (AMD EPYC).", "PBEsol single point (24 atoms, 144 k-points, spin-polarised): 13 s on 16 vCPUs (AMD EPYC).", "PBEsol single point with band energies, 2 runs (24 atoms, 144 k-points, spin-polarised): 12 s (bands at 8 k-points) and 28 s (bands at 62 k-points) on 16 vCPUs (AMD EPYC).", "PBEsol DFPT permittivity and Born charges with their ground state (24 atoms, 15 k-points, spin-polarised): 41 s on 16 vCPUs (AMD EPYC).", "PBEsol DFPT permittivity and Born charges with their ground state (24 atoms, 36 k-points, further k-points of its own for the field's response, spin-polarised): 35 s on 16 vCPUs (AMD EPYC).", "Together these used 6.3 vCPU-hours."]}}